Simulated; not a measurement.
{"step": "Cu(iPr-amd)* → Cu(CH3CH(CH2)NC(CH3)NCH(CH3)CH3)* + H*", "covered_by": "Al*, 29 in the cell, or 15.9 a nm²", "abbreviations": {"iPr-amd": "N,N'-diisopropylacetamidinate, C8H17N2"}, "face": "θ-CuAl₂(001)", "about": "Part of a network of reactions for the thermal atomic layer deposition of CuAl2 on itself. The slab was cut from the crystal at rev-vdW-DF2's lattice (a = 6.044, c = 4.870 Å), and is 7.1 Å thick, with its lowest 55% of atoms held and Al outermost. In rev-vdW-DF2 it had the lowest surface energy of 29 endings of 9 low-index faces that aren't polar, each in its smallest cell, at chemical potentials midway between those of the film's equilibria with its two neighbouring solids. In rev-vdW-DF2's tests of this slab with Cl, CO and an adatom, a finer k-mesh than the energies' moved an energy of adsorption by up to 0.07 eV (5.8%), a wider cell (where the site was the same) by 0.02 eV (1.8%), and more held layers by 0.10 eV (8.0%), where the percentages are of those energies' mean size. The film is taken to be this form of the crystal, though it may grow in another, or be amorphous.", "method": "Plane-wave PAW DFT in our DFT code. rev-vdW-DF2 made the structures and vibrations, from starts that learned potentials proposed, and r²SCAN+rVV10, optB88-vdW and RPBE are single points on those structures. optB88-vdW is close kin to rev-vdW-DF2, so their agreement shows little. RPBE has no dispersion, so it binds large fragments too weakly, to the slab and to each other. A star marks what is adsorbed. Energies are electronic, with no zero-point energy unless they say so. PET-MAD ran with D3 dispersion. The slab is Al80Cu30, with its lowest 60 atoms held, in a cell of 1.83 nm² by 27.5 Å, with a dipole correction. Its k-mesh is 2×2 shifted for structures and 3×3 for energies, which are extrapolated from a Gaussian smearing of 0.2 eV. Each energy had a search for lower electronic states. rev-vdW-DF2's also tested for a magnet, and the other methods have spin only where it found one. In a bond or a structure the slab's atoms are marked (s) and the layer's (l), and z is from the slab's highest atom under the layer alone. Atoms count as bonded within 1.22 times the sum of their covalent radii plus 0.1 Å, and hollows of different stacking aren't told apart. Wavenumbers are with the slab held still, so by the reduced mass the stretch of a bond to one of its atoms is too low, by up to about half where that atom is much the lighter. The layer is held still too, so the stretch of a heavy atom's bond to one of its light atoms can be several times too low. The layer serves as the surface. Its atoms stay near their places in the lowest arrangement found in which all touch the slab, and none of the slab's moves by over about 1.8 Å. Each energy is taken against that layer alone. Whatever the equation names is added to the whole layer. Whether such a layer would form, or last at a process's temperature, isn't tested here. Each reactant and product is at its lowest found, in a cell of its own with the whole layer. But Cu(iPr-amd)* was sought by landing the free molecule, so a lower form may lie behind a barrier. A path may pass through such a form, and the values still count from the given one.", "the_layer_alone_in_rev-vdW-DF2": {"copies_by_their_bonds": {"Al to 4 Al and 1 Cu": 9, "Al to 2 Al": 7, "Al to 1 Al": 7, "no bond to the slab": 3, "Al to 3 Al": 2, "Al to 3 Al and 1 Cu": 1}, "contacts_of_bonding_length_between_copies": {"Al–Al": 73}}, "search": "The learned potential PET-MAD began 18 scans and 40 guesses with the bonds half made, and refined the lowest. DFT tried 3 of its lowest paths, and a lower one may exist. Moves between sites are taken to be faster than the step.", "known_errors": ["Against 15 barriers of small molecules on Ru, Rh, Ir and NiAl, derived from measurements (three are those of functionals that match molecular beams, one of them RPBE), the mean absolute error was 0.41 eV (46% of the mean size) in rev-vdW-DF2, 0.50 (55%) in r²SCAN+rVV10, 0.35 (39%) in optB88-vdW and 0.16 (18%) in RPBE. On average rev-vdW-DF2 put the 7 from the gas 0.56 eV (77%) too low, the 5 splittings on the surface 0.29 eV (31%) too low and the 3 recombinations 0.28 eV (22%) too high. In rev-vdW-DF2, 29 differences between them of over 0.2 eV (0.87 on average) were 58% off, and 86% had the right sign. So rev-vdW-DF2 missed our pass mark (0.2 eV and 25%, with differences under 50% off and 85% right in sign). RPBE met it. Trends between faces are barely tested. No measured case had a halogen, a precursor or a large ligand, or was on Mo or a silicide.", "In all 26 whole reactions that were checked against tabulated enthalpies (of metal halides, carbonyls and RuO₄), all four methods put the way from the gaseous precursor to the film too far uphill, by a mean 1.6 to 1.9 eV a molecule (47% to 57% of the mean size). Their spread doesn't show this error, and how it's shared among the steps is unknown.", "That check is of clean faces. Among spectators only two values were checked, water's binding among O on Ru and CO's barrier to burning among O on Rh (with 0.44 of a layer, against the measured 0.5), and the mean absolute error was 0.18 eV (20% of the mean size) in rev-vdW-DF2, 0.33 (37%) in r²SCAN+rVV10, 0.18 (21%) in optB88-vdW and 0.27 (30%) in RPBE. These are too few for a pass.", "A lower arrangement may exist. A fragment that is no step's reactant has seldom had such a start.", "Of 161 random states and tops on covered faces, a search twice as long from another seed found one lower by over 0.1 eV for 29 (18%), by 1.12 eV at most, and only a higher one for 25. It found one for 1 of the 2 that had none.", "In 14 random cases with no spin in the narrower cells, VASP's r²SCAN+rVV10 gave the saddles' heights over their two ends within 0.008 eV of this program's on average (1.0% of their mean size), and 0.04 eV at worst."], "outcome": "The top is a saddle that was converged on DFT's forces, with a negative curvature along its mode. DFT relaxations from its two sides gave the structures before and after it. Those could stop at 0.05 eV/Å, so either may be a shelf and no true minimum.", "top_above_the_reactants_eV": {"covered": {"rev-vdW-DF2": 1.99, "r²SCAN+rVV10": 1.94, "optB88-vdW": 2.07, "RPBE": 2.11, "range": "0.17 eV, 8% of their mean size (0.13 eV without RPBE)"}, "clean": {"rev-vdW-DF2": 1.45, "r²SCAN+rVV10": 1.47, "optB88-vdW": 1.51, "RPBE": 1.59}}, "top_above_the_free_molecule_eV": {"covered": {"rev-vdW-DF2": -2.63, "r²SCAN+rVV10": -3.24, "optB88-vdW": -2.63, "RPBE": -1.04, "range": "2.20 eV, 92% of their mean size (0.61 eV without RPBE)", "signs": "agree"}, "clean": {"rev-vdW-DF2": -2.87, "r²SCAN+rVV10": -3.21, "optB88-vdW": -2.92, "RPBE": -1.28}}, "rise_of_the_top_from_the_clean_face_eV": {"rev-vdW-DF2": 0.24, "r²SCAN+rVV10": -0.03, "optB88-vdW": 0.3, "RPBE": 0.24, "range": "0.33 eV, 163% of their mean size (0.33 eV without RPBE)", "signs": "too near zero to tell"}, "rates": {"about": "By transition-state theory, at kT/h over the highest in free energy of the top and the two sides, with no tunnelling, diffusion or count of equivalent paths. Where two fragments meet, a constant is per site, and is to be multiplied by both coverages. The adsorbate's atoms vibrate harmonically on a rigid slab, with imaginary modes and those under 50 cm⁻¹ raised to that, which understates the entropy of what is loosely bound. They leave out the layer's own vibrations and the entropy of its arrangements. The products apart have no energy here, so no rise to them is counted.", "°C": [200, 300, 400], "forward": {"rev-vdW-DF2_zero_point_change_to_the_top_eV": -0.21, "rev-vdW-DF2_prefactor_over_the_top_at_300_°C_per_s": "2.7e+12", "log10_rate_constant_per_s": {"rev-vdW-DF2": [-6.6, -3.2, -0.8], "r²SCAN+rVV10": [-6.1, -2.8, -0.5], "optB88-vdW": [-7.5, -4.0, -1.5], "RPBE": [-7.9, -4.3, -1.8], "range": [1.8, 1.5, 1.3], "range_without_RPBE": [1.4, 1.2, 1.0]}}, "from_the_gas": {"about": "Of an ideal gas that is trapped at every collision, and then either leaves or takes this step, on 15 sites a nm².", "collisions_per_site_and_s_at_10_Pa": [5600.0, 5100.0, 4700.0], "log10_chance_per_collision": {"rev-vdW-DF2": [0.0, 0.0, 0.0], "r²SCAN+rVV10": [0.0, 0.0, 0.0], "optB88-vdW": [0.0, 0.0, 0.0], "RPBE": [0.0, 0.0, 0.0], "range": [0.0, 0.0, 0.0], "range_without_RPBE": [0.0, 0.0, 0.0]}}}, "in_rev-vdW-DF2": {"apart": {"Cu(iPr-amd)*": "Cu to 5 Al; N to 1 Al"}, "along_the_path": {"before": {"eV_against_the_top_on_the_structures_mesh": -1.87, "parting_C14–H17_Å": 1.1, "bonded": "Cu to 6 Al; N to 1 Al"}, "top": {"eV_against_the_top_on_the_structures_mesh": 0.0, "parting_C14–H17_Å": 1.64, "bonded": "Cu to 6 Al; N to 1 Al; C to 1 Al; H to 2 Al"}, "after": {"eV_against_the_top_on_the_structures_mesh": -1.24, "parting_C14–H17_Å": 2.91, "bonded": "Cu to 6 Al; N to 1 Al; C to 1 Al; H to 2 Al"}}, "at_the_top": {"bonds_to_the_slab_Å": {"Cu1–Al(l)": [2.43, 2.46, 2.59, 2.62, 2.62, 2.66], "N7–Al(l)": [1.9], "C14–Al(l)": [2.28], "H17–Al(l)": [1.8, 1.98]}, "own_bonds_Å": {"C2–C6": 1.52, "C6–N7": 1.36, "N7–C8": 1.49, "C8–C10": 1.53, "C8–C14": 1.54, "Cu1–N18": 2.03, "C6–N18": 1.33, "N18–C19": 1.48, "C19–C21": 1.53, "C19–C25": 1.53}, "bader_charge_e": -2.7, "bader_charges_e": {"Cu1": -1.09, "C2": 0.01, "C6": 0.99, "N7": -1.36, "C8": 0.35, "C10": 0.01, "C14": -0.39, "N18": -1.12, "C19": 0.35, "C21": 0.02, "C25": 0.02}, "work_function_eV": {"the_layer_alone": 4.29, "with_it": 3.48}, "wavenumbers_cm-1": "1279i 39 48 70 86 103 104 120 139 150 162 164 177 193 232 241 250 264 271 311 345 393 413 454 460 486 528 557 575 628 773 805 835 867 899 912 926 950 976 1003 1007 1047 1094 1108 1111 1128 1159 1171 1267 1289 1296 1324 1335 1337 1341 1349 1360 1364 1370 1412 1422 1422 1428 1430 1438 1446 1467 1488 2859 2922 2930 2932 2937 2944 2959 2974 2989 2993 2999 3005 3007 3011 3041 3077", "structure_Å": "Cu1 0.00 0.00 3.60; C2 0.02 -2.15 7.44; H3 0.52 -1.34 7.97; H4 0.64 -3.05 7.56; H5 -0.94 -2.35 7.94; C6 -0.18 -1.83 5.97; N7 -0.36 -2.85 5.09; C8 -0.33 -4.26 5.57; H9 -0.63 -4.25 6.63; C10 1.08 -4.84 5.50; H11 1.79 -4.22 6.07; H12 1.44 -4.87 4.46; H13 1.11 -5.86 5.90; C14 -1.39 -5.19 4.93; H15 -2.39 -4.75 5.09; H16 -1.36 -6.15 5.46; H17 -0.61 -5.81 3.63; N18 -0.17 -0.57 5.54; C19 -0.12 0.54 6.52; H20 -0.47 0.18 7.49; C21 1.31 1.06 6.66; H22 2.00 0.27 6.98; H23 1.67 1.45 5.69; H24 1.35 1.88 7.40; C25 -1.08 1.66 6.12; H26 -0.74 2.17 5.20; H27 -1.13 2.41 6.92; H28 -2.09 1.27 5.93; Al(l) 2.33 -1.05 2.87; Al(l) -0.38 -2.41 3.25; Al(l) 0.18 -0.39 1.21; Al(l) 1.73 1.51 2.40; Al(l) -2.30 -0.49 2.44; Al(l) -0.88 2.11 2.33; Al(l) -2.22 -5.66 2.86; Al(l) 0.29 -6.66 2.08"}}, "run_times": ["a search for a fragment's layers with the learned potential PET-MAD (140 atoms): 4,751 s on 16 vCPUs (AMD EPYC).", "anneals by molecular dynamics, and relaxations with a learned potential, and not DFT (139 atoms): 157 s on one shared H100.", "relaxations with a learned potential, and not DFT (139 atoms): 3 s on one shared H100.", "rev-vdW-DF2 relaxation of a slab in our DFT code, 5 runs (139 atoms): 76 to 296 s each on 16 vCPUs (AMD EPYC, Intel Xeon).", "rev-vdW-DF2 single point on a slab in our DFT code, with a search for lower electronic states, 4 runs (139 to 167 atoms): 48 to 547 s each on 16 vCPUs (AMD EPYC, Intel Xeon).", "a search for a fragment's poses with the learned potential PET-MAD (167 atoms): 2,095 s on 16 vCPUs (AMD EPYC).", "a search for a step's saddles with the learned potential PET-MAD (167 atoms): 3,331 s on 16 vCPUs (AMD EPYC).", "rev-vdW-DF2 search for a saddle and its ends in our DFT code, with the learned potential PET-MAD choosing the steps (167 atoms): 2,089 s on 16 vCPUs (AMD EPYC).", "r²SCAN+rVV10 single point on a slab in our DFT code, with a search for lower electronic states, 2 runs (139 to 167 atoms): 671 to 1,713 s each on 16 vCPUs (Intel Xeon).", "optB88-vdW single point on a slab in our DFT code, with a search for lower electronic states, 2 runs (139 to 167 atoms): 62 to 122 s each on 16 vCPUs (AMD EPYC).", "RPBE single point on a slab in our DFT code, with a search for lower electronic states, 2 runs (139 to 167 atoms): 63 to 184 s each on 16 vCPUs (AMD EPYC, Intel Xeon).", "rev-vdW-DF2 force constants of an adsorbate by finite differences in our DFT code, 5 runs (167 atoms): 1,011 to 3,578 s each on 16 vCPUs (AMD EPYC, Intel Xeon)."]}